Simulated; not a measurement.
{"formula": "AcAgF4", "space_group": "P4/mmm", "property": "relaxed structure and formation energy", "method": {"name": "r²SCAN", "program": "dft", "known_error": "On oxides and halides in our tests, it missed measured formation enthalpies by 0.07 eV per atom and volumes by 1% on average."}, "notes": ["The values with spin–orbit coupling rest on a further run, with no atom moved. All the others leave it out.", "The hull is built from a list of measured and predicted phases of these elements, in the same method. Most of those were relaxed by a learned potential and then loosely by DFT, which in a few left the potential's cell as it was.", "In our tests the cohesive energies of 22 transition metals missed by 0.4 eV per atom on average, and a compound carries its elements' errors in proportion.", "The formation energy is relative to fcc Ag, fcc Ac and F₂ molecules.", "Our list of phases has no other structure of this formula, so none was compared.", "Actinium has no stable isotope, so this crystal is radioactive.", "r²SCAN puts Cu's and Ag's filled d levels too high, so such a compound's gap is typically 1 to 2 eV too narrow, and can close.", "With spin–orbit coupling a gap in r²SCAN is usually too narrow, so it needn't be nearer the real one than the gap without."], "structure": {"cell": {"a": 4.206, "c": 5.75}, "sites": [["Ag", "1a", 0, 0, 0], ["Ac", "1d", 0.5, 0.5, 0.5], ["F", "4i", 0, 0.5, 0.2614]], "relaxed_in": "r²SCAN", "before_relaxation": {"source": "a calculated one from the Alexandria database", "space_group": "C2/m", "cell": {"a": 5.994, "b": 5.997, "c": 5.905, "beta": 92.29}, "sites": [["Ag", "2a", 0, 0, 0], ["Ac", "2d", 0, 0.5, 0.5], ["F", "8j", 0.2369, 0.2474, 0.2673]]}}, "values": {"formation_energy_eV_per_atom": -3.354, "energy_above_hull_meV_per_atom": 84, "cohesive_energy_eV_per_atom": 5.01, "band_gap_eV": 3.09, "gap_is_direct": true, "least_direct_gap_eV": 3.09, "density_g_per_cm3": 6.71, "volume_Å3_per_atom": 16.95, "magnetic_order": "none", "formation_energy_with_spin_orbit_eV_per_atom": -3.348, "band_gap_with_spin_orbit_eV": 2.92, "least_direct_gap_with_spin_orbit_eV": 2.94, "dimensions_of_bonding": 3, "is_polar": false, "nearest_neighbours_Å": {"Ac–F": 2.51, "Ag–F": 2.58}, "neighbours": {"Ag": "8 F at 2.58 Å [AgF₈ cube]", "Ac": "8 F at 2.51 Å [AcF₈ cube]", "F": "2 Ac at 2.51 Å and 2 Ag at 2.58 Å"}, "lowest_mixture_of_other_formulas": [{"formula": "AcF3", "space_group": "P6_3cm", "share_of_atoms": 0.667, "formation_energy_eV_per_atom": -4.577, "structure_is_by_analogy": true}, {"formula": "AgF", "space_group": "P6_3/mmc", "share_of_atoms": 0.333, "formation_energy_eV_per_atom": -1.159, "structure_is_from": "our own calculations"}], "energy_above_that_mixture_meV_per_atom": 84}, "notes_on_the_results": {"notes": ["DFT reaches this structure both by itself and after a learned potential has taken the relaxation's first steps. No distortion of lower symmetry was looked for, except any that an order of spins or orbitals brings, so the crystal may be unstable against one.", "The crystal's relaxation began in space group C2/m with 6 atoms in the primitive cell, and ended within 0.03 Å of the higher symmetry of space group P4/mmm.", "Through its 8 F, Ag shares edges with 4 Ag and 8 Ac. Through its 8 F, Ac shares edges with 8 Ag and 4 Ac.", "The AgF in the mixture lies 20 meV per atom below a measured form, which is in space group Fm-3m (COD 9008598).", "No moments survive from a start with parallel spins.", "The band gap is direct, at Γ."]}, "run_times": {"relaxation_and_ground_state": ["The learned potential PET-MAD, first guess at the structure, which DFT may not use (6 atoms): 11 s on 4 vCPUs (AMD EPYC).", "r²SCAN single point, 3 runs (6 atoms): from 9 s (64 k-points) to 29 s (96 k-points, spin-polarised) on 4 vCPUs (Intel Xeon), summing to 66 s.", "r²SCAN relaxation, 3 runs (6 atoms): from 31 s (64 k-points, 4 steps) to 80 s (96 k-points, 12 steps) on 4 vCPUs (Intel Xeon), summing to 2.4 min.", "r²SCAN relaxation (6 atoms, 405 k-points, 2 steps): 11 s on 16 vCPUs (Intel Xeon).", "r²SCAN single point with band energies, 2 runs (6 atoms, 96 k-points): 11 s (bands at 43 k-points) and 28 s (bands at 161 k-points) on 4 vCPUs (Intel Xeon).", "r²SCAN+SOC single point with band energies (6 atoms, 64 k-points, bands at 11 k-points): 45 s on 4 vCPUs (Intel Xeon).", "r²SCAN+SOC single point with band energies (6 atoms, 64 k-points, with a search for the band edges over many further k-points): 35 s on 16 vCPUs (Intel Xeon).", "Together these used 33 vCPU-minutes."]}}